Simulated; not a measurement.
{"formula": "C2H6MgO6", "space_group": "P2_1/c", "property": "lattice thermal conductivity", "of": {"temperature_K": 600}, "method": {"name": "the phonons' Boltzmann equation with three-phonon, four-phonon and isotope scattering, and wave-like tunnelling between branches, on forces from r²SCAN+rVV10", "program": "The DFT code, phono3py 4.13 and FourPhonon 1.3, with our own scripts for the force constants", "known_error": "In our tests near 300 K, some in PBEsol, crystals that were too anharmonic for this method or had imaginary modes came out at 0.3 to 4 times the measured value."}, "notes": ["The crystal is taken as perfectly ordered, and any mixing of its elements on one kind of site, as in a solid solution, would usually lower the conductivity, and greatly if their masses differ widely.", "An element's sites are numbered in the order in which the structure lists them.", "Wavevectors q are in the reciprocal axes of the conventional cell.", "The remaining notes are on the crystal's structure and ground state.", "The gap in r²SCAN+rVV10 is typically 20 to 30% too narrow, by our tests."], "caution": "Some of these results are doubtful; see the notes after them.", "structure": {"cell": {"a": 8.512, "b": 6.947, "c": 9.375, "beta": 98.28}, "sites": [["Mg", "2a", 0, 0, 0], ["Mg", "2d", 0.5, 0, 0.5], ["H", "4e", 0.0376, 0.1544, 0.275], ["H", "4e", 0.165, 0.0385, 0.622], ["H", "4e", 0.2057, 0.1036, 0.2348], ["H", "4e", 0.2638, 0.6188, 0.4506], ["H", "4e", 0.2947, 0.1015, 0.9865], ["H", "4e", 0.3997, 0.7361, 0.7402], ["C", "4e", 0.1683, 0.6024, 0.0687], ["C", "4e", 0.4815, 0.209, 0.2178], ["O", "4e", 0.0584, 0.7193, 0.0813], ["O", "4e", 0.0935, 0.116, 0.1948], ["O", "4e", 0.2206, 0.0116, 0.9309], ["O", "4e", 0.2829, 0.6368, 0.0005], ["O", "4e", 0.413, 0.1032, 0.298], ["O", "4e", 0.4228, 0.2423, 0.5921]], "relaxed_in": "r²SCAN+rVV10", "starting_structure": "a calculated one from the Materials Project"}, "values": {"conductivity_W_per_m_K": null}, "ground_state": {"method": "r²SCAN+rVV10", "program": "dft", "energy_above_hull_meV_per_atom": 77, "magnetic_order": "none"}, "notes_on_the_results": {"notes": ["The conductivity isn't settled, since the calculation gives its phonons a mean width of 74.1% of their frequencies, counting none as over 100%, which is too wide for the method, whose limit is 8%. That width may be the method's error, since the crystal has stiff bonds, with phonons up to 3498 cm⁻¹, and where such bonds swing, as in a molecular ion, this method can overstate four-phonon scattering. Without four-phonon scattering, whose calculated rates are unsure once they are so high, the mean width would be 7.1%. The fitted force constants give no imaginary phonon.", "The solution itself came to 2.29 W/(m K), as a mean over directions. That and the figures below may be far off, and count as no values. In our tests, crystals that were too anharmonic mostly came out at 0.4 to 0.9 times their measured conductivities, but CuI at 4 times. The force constants were fitted to the forces in 70 randomly displaced supercells, with Born charges found by perturbation theory with r²SCAN.", "By direction, the solution came to 2.83 W/(m K) along a, 2.20 along b and 1.89 along c, and its principal values are 1.84, 2.20 and 2.84. The lowest lies 5° from the normal to a and b.", "The heat capacity is 3.09 MJ/(m³ K). In displacements as large as classical thermal motion's, the cubic forces are 24% of the harmonic ones. The strongest bonds set that figure, which says little of a loosely held atom. Over all the modes, most of which carry little heat, the phonons' widths are on average 74.1% of their frequencies, and would be 7.1% without four-phonon scattering. Four-phonon collisions make 84% of the scattering of those that carry the heat.", "Half of the heat is carried by phonons below 45 cm⁻¹, and nine tenths below 403, in a spectrum that reaches 3498 and whose widest gap runs from 1707 to 3012. Half is carried by free paths of over 0.20 nm, in modes that hold 0.28% of the heat capacity. Half is carried by phonons that are faster than 2.4 km/s, and half by those that live longer than 0.13 ps. These medians follow whichever modes still carry the heat, so more scattering can raise them.", "By frequency, in steps of 50 cm⁻¹ from zero, the shares of the heat are 56, 10, 4, 2, 2, 2, 5, 8, 5 and 1%, with 5% above 500. By branch, counted from the lowest at each wavevector, the first 6 carry 24, 18, 20, 1, 0 and 1%, and the other 174 together 37%.", "These are the 8 modes with the largest shares of the heat on this mesh of 75 wavevectors, each with its number of equivalent wavevectors, its frequency, speed and lifetime, and their joint share: branch 3 at q = (1/5, 0, 0), ×2, 40 cm⁻¹, 4.8 km/s, 0.42 ps, 13.4%; branch 1 at q = (1/5, 0, 0), ×2, 24 cm⁻¹, 3.0 km/s, 0.83 ps, 10.4%; branch 2 at q = (1/5, 0, 0), ×2, 25 cm⁻¹, 3.0 km/s, 0.60 ps, 7.5%; branch 1 at q = (2/5, 0, 0), ×2, 45 cm⁻¹, 2.3 km/s, 0.57 ps, 3.7%; branch 3 at q = (0, 1/5, 0), ×2, 37 cm⁻¹, 3.2 km/s, 0.18 ps, 3.5%; branch 1 at q = (0, 0, 1/3), ×2, 34 cm⁻¹, 3.0 km/s, 0.16 ps, 3.5%; branch 1 at q = (1/5, 0, −1/3), ×2, 37 cm⁻¹, 2.8 km/s, 0.16 ps, 2.6%; branch 2 at q = (0, 1/5, 0), ×2, 33 cm⁻¹, 3.2 km/s, 0.12 ps, 2.4%. The modes nearest Γ also stand for the longer waves that the mesh misses, so their shares, and those of the lowest frequencies, depend on the mesh. The four-phonon rates are sampled at random, so the lifetime and share of a mode that is scattered mostly that way can be far off.", "It would be 19% higher without four-phonon scattering, the same with one isotope of each element, and the same by relaxation times, which treat every collision as resisting the flow. Tunnelling between modes gives 99% of it, or 2.3 W/(m K), which is left out of the shares of the heat above. In grains of 100 nm, whose walls scatter every phonon, it is 2.29 W/(m K), or 100% as much. That includes 2.3 W/(m K) of tunnelling, which was calculated again with the walls' scattering added to the modes' widths. Of the heat in those grains, tunnelling aside, half is carried below 45 cm⁻¹ and nine tenths below 405, and the lowest three branches carry 61%. With tunnelling, the conductivity within such a grain is 2.83 W/(m K) along a, 2.20 along b and 1.89 along c. Tunnelling isn't calculated again for the mean values without four-phonon scattering and with one isotope of each element, but is held at 2.3 W/(m K).", "By the fitted force constants, the lowest optical mode at Γ is 64 cm⁻¹, with 62% of its kinetic energy on O (25% on O6 and 21% on O5) and 31% on C (29% on C2); and the lowest mode of the waves that double the cell, at q = (0, 0, 1/2), is 47 cm⁻¹, with 67% of its kinetic energy on O (14% on O2 and 12% on O1), 15% on C and 14% on Mg. A mode can be low because its atoms are heavy, so these shares needn't show which atom is held most loosely.", "At 600 K its phonons are strongly damped. Heat then also shifts their frequencies, which is left out, and can change the value by a third or more. The widths and the four-phonon share may be too high, and the conductivity too low, since the crystal has stiff bonds, with phonons up to 3498 cm⁻¹, and where such bonds swing, as in a molecular ion, this method can overstate four-phonon scattering. Hydrogen's zero-point motion is large, and its effect on the force constants is left out. In our test, r²SCAN gave LiH 1.5 times its measured conductivity, and NaH 3 times a pressed pellet's.", "A separate calculation of its harmonic spectrum, by frozen waves, found no imaginary mode at its own wavevectors."]}, "run_times": {"this_property": ["Drawing of randomly displaced supercells: 14 s on 4 vCPUs (AMD EPYC).", "r²SCAN+rVV10 single point, 74 runs: from 10 s (180 atoms, 2 k-points) to 62 s (180 atoms, 2×2×2 k-mesh) on 16 vCPUs (Intel Xeon), summing to 31 min.", "r²SCAN DFPT permittivity and Born charges with their ground state (60 atoms, 24 k-points, further k-points of its own for the field's response): 40 s on 16 vCPUs (Intel Xeon).", "phono3py and FourPhonon, phonon Boltzmann transport with three-phonon scattering and randomly sampled four-phonon processes, after a fit of force constants to given forces (60 atoms, 75 three-phonon q-points): 26 min on 32 vCPUs (AMD EPYC).", "Together these used 22 vCPU-hours."]}}